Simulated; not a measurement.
{"formula": "SrPd2Al5", "space_group": "Immm", "property": "surface energy and work function", "of": {"face": "(1 0 0)", "termination": "SrPd2Al5, with SrPd2Al5 at 2.05 Å beneath it as cut"}, "method": {"name": "r²SCAN on a slab", "program": "dft", "known_error": "In our r²SCAN tests, work functions were 0.2 eV too low on average and up to 0.7 (37 faces of 16 crystals), and five elements' mean surface energies within 21% of measurement; compounds' are untested."}, "notes": ["The surface stress is rough: in our test on one face of a metal, it went from 0.8 to 1.9 N/m with the mesh and the thickness.", "The slab is bare and stoichiometric. A learned potential (PET-OMat) chose its cut and starting positions, from which r²SCAN relaxed it. A reconstruction may have been missed, and no other thickness was tried."], "values": {"surface_energy_J_per_m2": 1.26, "work_function_eV": 4.0, "tensile_surface_stress_averaged_over_directions_N_per_m": 1.1, "outer_atoms_move_out_from_slab_middle_A": {"Pd": -0.08, "Sr": 0.06, "Al": -0.1}}, "structure": {"cell": {"a": 4.11, "b": 7.346, "c": 10.009}, "sites": [["Sr", "2a", 0, 0, 0], ["Pd", "4j", 0.5, 0, 0.2612], ["Al", "2d", 0.5, 0, 0.5], ["Al", "8l", 0, 0.1876, 0.346]], "relaxed_in": "r²SCAN", "starting_structure": "a calculated one from the Open Quantum Materials Database", "slab": {"atoms": 48, "thickness_A": 12.3, "surface_cell": {"a": 7.35, "b": 10.01, "gamma": 90.0}}}, "ground_state": {"method": "r²SCAN", "program": "dft", "energy_above_hull_meV_per_atom": 0, "magnetic_order": "none"}, "notes_on_the_results": {"notes": ["The cut breaks 16.3 Al–Al (2.92 to 2.96 Å), 10.9 Pd–Al (2.62 Å), 10.9 Sr–Al (3.44 Å), 5.4 Sr–Pd (3.33 Å) and 2.7 Sr–Sr (4.11 Å) bonds per nm², for the two new faces together."]}, "run_times": {"this_property": ["The learned potential PET-OMat, first guess at the structure, which DFT may not use (8 atoms): 8 s on 4 vCPUs (AMD EPYC).", "The learned potential PET-OMat, screening and relaxations of candidate slabs, 3 runs (at most 112 atoms): from 24 s (1 face) to 2.4 min (13 faces) on 16 vCPUs, summing to 3.7 min.", "r²SCAN relaxation in a fixed cell, 4 runs (cell with vacuum): from 19 s (32 atoms, 25 k-points, 4 steps) to 83 s (24 atoms, 81 k-points, 4 steps) on 16 vCPUs, summing to 2.9 min.", "r²SCAN single point, 8 runs: from 10 s (8 atoms, 1,536 k-points) to 1.8 min (24 atoms, 196 k-points, cell with vacuum) on 16 vCPUs, summing to 8.1 min.", "Together these used 3.9 vCPU-hours.", "These runs were for 4 cuts of its faces together."]}}